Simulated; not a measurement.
{"formula": "Sc3Au2Zn9", "space_group": "Immm", "property": "Mössbauer parameters", "of": {"nucleus": "197Au"}, "method": {"name": "r²SCAN", "program": "dft", "known_error": "Those of linear gold(I) were 11 to 38% too small, and those of square-planar gold(III) up to 1.9 mm/s off, most of all where the measured one is near zero."}, "notes": ["Spin–orbit coupling is left out, which can move the gradients at and beside Au. In our tests it moved some heavy elements' by next to nothing, and Bi's in Bi₂Se₃ by over half.", "The line was fitted to shifts from −1.47 to +2.45 mm/s, so one outside that range may be further off."], "caution": "The crystal's structure or ground state is in some doubt; see the notes after the results.", "structure": {"cell": {"a": 4.22, "b": 9.506, "c": 11.583}, "sites": [["Sc", "2a", 0, 0, 0], ["Sc", "4i", 0, 0, 0.2876], ["Au", "4h", 0, 0.165, 0.5], ["Zn", "2d", 0.5, 0, 0.5], ["Zn", "8l", 0, 0.2723, 0.1461], ["Zn", "8l", 0, 0.373, 0.3528]], "relaxed_in": "r²SCAN", "starting_structure": "a calculated one from the Alexandria database"}, "values": {"sites": {"Au": {"isomer_shift_mm_per_s": null, "quadrupole_splitting_mm_per_s": -0.27, "Vzz_1e21_V_per_m2": -2.48, "asymmetry": 0.43, "Vzz_axis": "along a"}}}, "ground_state": {"method": "r²SCAN", "program": "dft", "energy_above_hull_meV_per_atom": 50, "magnetic_order": "none"}, "notes_on_the_results": {"notes": ["The parameters are for atoms at rest. Velocities are for the γ ray of 77.3 keV. The splitting has the sign of eQVzz, for the ground level's tabulated quadrupole moment Q of +547 mb (Stone, IAEA, INDC(NDS)-0833, 2021).", "At Au the isomer shift comes out as +3.64 mm/s.", "At Au, a coarser mesh of k-points changes the quadrupole splitting by 0.03 mm/s.", "By Löwdin's projections in the DFT code, Au's d orbitals hold 9.73 electrons, and dxy + dx²−y² − (dxz + dyz)/2 − dz² is −0.02, with z along the axis of Vzz. These counts move charge from anions to cations, so they compare only between sites with like neighbours, and to about 0.03 electron. A positive imbalance makes Vzz more positive, but uneven p orbitals, which aren't counted, often outweigh it.", "The isomer shift is against a source in Pt, from the density at the nucleus by a straight line that is fitted to the measured shifts of 12 sites. It misses those by nearly a fifth of their range, so the shift isn't given as a value.", "The remaining notes are on the crystal's structure and ground state.", "Started from a learned potential's guess instead, DFT relaxes the crystal into another form, with space group Immm and 16.45 Å³ per atom, which is 10 meV per atom lower, and which the energy above the hull doesn't count."]}, "run_times": {"this_property": ["r²SCAN single point with electric field gradients (14 atoms, 864 k-points): 86 s on 4 vCPUs (Intel Xeon).", "r²SCAN single point with electric field gradients on a coarser k-mesh as a check (14 atoms, 432 k-points): 1.8 min on 4 vCPUs (Intel Xeon).", "r²SCAN single point (14 atoms, 432 k-points): 26 s on 16 vCPUs (Intel Xeon).", "Together these used 20 vCPU-minutes."]}}